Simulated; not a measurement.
{"formula": "Na2AgYBr6", "space_group": "R3", "property": "electric field gradients and quadrupole couplings", "method": {"name": "r²SCAN+rVV10", "program": "dft", "known_error": "In our tests on 74 crystals, 83 quadrupole couplings of various elements lay typically 10% from the measured ones, and within 25% four times in five, though small ones can be far off."}, "notes": ["The gradients are for atoms at rest. Vzz is the tensor's principal value of largest size. A coupling is the size of eQVzz/h, for the isotope's tabulated quadrupole moment Q (Stone, IAEA, INDC(NDS)-0833, 2021). A site's number counts its element's sites in the structure's order.", "The remaining notes are on the crystal's structure and ground state.", "r²SCAN+rVV10 puts Cu's and Ag's filled d levels too high, so such a compound's gap is typically 1 to 2 eV too narrow, and can close."], "structure": {"cell": {"a": 7.212, "c": 19.451}, "sites": [["Na", "3a", 0, 0, 0], ["Na", "3a", 0, 0, 0.492], ["Ag", "3a", 0, 0, 0.1955], ["Y", "3a", 0, 0, 0.687], ["Br", "9b", 0.0326, 0.3392, 0.7642], ["Br", "9b", 0.0308, 0.6753, 0.2641]], "relaxed_in": "r²SCAN+rVV10", "starting_structure": "a calculated one from the Alexandria database"}, "values": {"sites": {"Na1": {"Vzz_1e21_V_per_m2": 0.104, "asymmetry": 0.0, "isotope": "23Na", "quadrupole_coupling_size_MHz": 0.262, "highest_NQR_line_MHz": 0.131}, "Na2": {"Vzz_1e21_V_per_m2": 0.21, "asymmetry": 0.0, "isotope": "23Na", "quadrupole_coupling_size_MHz": 0.517, "highest_NQR_line_MHz": 0.258}, "Ag": {"Vzz_1e21_V_per_m2": 0.78, "asymmetry": 0.0}, "Y": {"Vzz_1e21_V_per_m2": -0.168, "asymmetry": 0.0}, "Br1": {"Vzz_1e21_V_per_m2": 10.4, "asymmetry": 0.58, "Vzz_axis": "at 12° to its shortest bond (to Y)", "isotope": "79Br", "quadrupole_coupling_size_MHz": 78.0, "highest_NQR_line_MHz": 41.1}, "Br2": {"Vzz_1e21_V_per_m2": 12.1, "asymmetry": 0.48, "Vzz_axis": "at 21° to its shortest bond (to Ag)", "isotope": "79Br", "quadrupole_coupling_size_MHz": 90.6, "highest_NQR_line_MHz": 47.0}}}, "ground_state": {"method": "r²SCAN+rVV10", "program": "dft", "energy_above_hull_meV_per_atom": 16, "magnetic_order": "none"}, "notes_on_the_results": {"notes": ["By Löwdin's projections, Br1's p orbital along the axis of Vzz holds 1.79 electrons, and the two across it 1.89 each on average; Br2's p orbital along the axis of Vzz holds 1.78 electrons, and the two across it 1.89 each on average. These counts move charge from anions to cations, so they compare only between sites with like neighbours, and to about 0.03 electron. In our tests an imbalance of under 0.2 electron followed the gradient poorly."]}, "run_times": {"this_property": ["r²SCAN+rVV10 single point with electric field gradients (10 atoms, 5×5×5 k-mesh): 28 s on 4 vCPUs (Intel Xeon).", "r²SCAN+rVV10 single point (10 atoms, 5×5×5 k-mesh): 33 s on 4 vCPUs (Intel Xeon).", "Together these used 4.1 vCPU-minutes."]}}